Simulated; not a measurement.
{"formula": "TiMnAs", "space_group": "Pnma", "property": "magnetic ground state among collinear orders", "method": {"name": "r²SCAN", "program": "dft", "known_error": "On metals of V to Ni other than oxides and halides in our tests, it told rightly whether a magnet has a net moment or is an antiferromagnet in 82 of 96, made strong magnets' net moments 14% too large on average, and gave moments to 13 of 22 that have no magnetic order. Its competing phases and elements may have used any of our builds. Put on one zero, their energies agreed within 0.13 meV per atom in nine of ten, but about one magnetic run in fifty ended in another state."}, "notes": ["The moments are spins alone, and a site's is that within a sphere whose radius is about 0.4 of its atom's shortest bond.", "Moments that are too large can reverse the polarisation's sign, as they do in iron.", "In our tests r²SCAN made most magnetic metals' net moments too large, a few by over half. A weak moment can be several times too large, and even a large one may not be real."], "caution": "Some of these results are doubtful; see the notes after them.", "values": {"magnetic_order": "ferrimagnetic", "kind_of_order_is_decided_in_this_method": true, "net_moment_μB_per_formula_unit": 2.06, "magnetisation_T": 0.55, "site_moments_μB": {"Ti": -0.62, "Mn": 2.83}, "spin_polarisation_at_fermi_level_percent": -49, "list_of_orders": [{"order": "parallel spins on Mn with Ti opposed", "energy_meV_per_magnetic_atom": 0}, {"order": "spins opposed in none of the Mn–Mn pairs at 2.67 Å and all at 4.29 Å", "energy_meV_per_magnetic_atom": 73}, {"order": "spins opposed in none of the Mn–Mn pairs at 2.67 Å and half at 4.29 Å", "energy_meV_per_magnetic_atom": 83}, {"order": "spins opposed in all of the Mn–Mn pairs at 2.67 Å and half at 4.29 Å", "energy_meV_per_magnetic_atom": 135}]}, "structure": {"cell": {"a": 6.366, "b": 3.603, "c": 7.636}, "sites": [["Ti", "4c", 0.0472, 0.25, 0.1789], ["Mn", "4c", 0.1352, 0.25, 0.5619], ["As", "4c", 0.2465, 0.25, 0.8692]], "relaxed_in": "r²SCAN", "starting_structure": "a calculated one from the Open Quantum Materials Database"}, "ground_state": {"method": "r²SCAN", "program": "dft", "energy_above_hull_meV_per_atom": 0}, "notes_on_the_results": {"notes": ["By their coarse meshes of k-points, the list's energies can be several meV off.", "The polarisation is averaged over about 0.1 eV, and is negative since it favours the minority spin.", "This is the lowest state found from 14 collinear starts. The list's distances and energies, per Mn, are from rougher runs with fewer k-points, on the structure relaxed from parallel spins. With the two compared states relaxed and with the full k-points, the best other state whose large spins aren't parallel lies 59 meV per Mn higher. The list leaves out further states, from +155 up."]}}